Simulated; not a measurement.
{"formula": "RbPTeSe3", "space_group": "C2/m", "property": "Bader charges", "method": {"name": "r²SCAN+rVV10, with Bader's analysis of the density", "program": "our DFT code", "known_error": "In our tests on over 100 crystals, our DFT code's and VASP's mean charges of an element differed by 0.01 e in the median, and by about 0.3 e at most, in perchlorates, where our DFT code's match a calculation with all the electrons."}, "notes": ["Sites are numbered by element in the order of the structure's list, and are given only where an element's atoms differ by 0.05 e or more.", "A Bader charge is not an oxidation state: in a salt it's usually smaller, and in an alloy it also counts how the atoms share the space.", "Our own script averages the atoms' charges, and gives any maximum of the density on a bond between two like atoms of a non-metal or metalloid to those atoms.", "Electrons between the atoms, as in an electride, count as an atom's unless the density has a maximum there.", "The values leave out spin–orbit coupling."], "structure": {"cell": {"a": 12.623, "b": 6.937, "c": 8.77, "beta": 114.37}, "sites": [["Rb", "4i", 0.1997, 0, 0.7655], ["P", "4i", 0.4835, 0, 0.3642], ["Te", "4g", 0, 0.2427, 0], ["Se", "4i", 0.3001, 0, 0.2142], ["Se", "8j", 0.0836, 0.2436, 0.3472]], "relaxed_in": "r²SCAN+rVV10", "starting_structure": "a calculated one from the Alexandria database"}, "values": {"mean_charges_e": {"Rb": 0.82, "P": 0.41, "Te": 0.11, "Se": -0.45}, "charges_of_unlike_sites_e": {"Se1": -0.5, "Se2": -0.42}, "mean_basin_volumes_Å3": {"Rb": 27.3, "P": 14.6, "Te": 36.1, "Se": 32.3}}, "ground_state": {"method": "r²SCAN+rVV10", "program": "our DFT code", "energy_above_hull_meV_per_atom": 20, "magnetic_order": "none"}, "repeats": [{"of": "Bader's analysis", "report": ["The program critic2 divided VASP's r²SCAN+rVV10 density of our DFT code's structure among the atoms by Bader's method.", "Bader charges, in e, as each element's mean: Rb +0.82, P +0.41, Te +0.11 and Se −0.45.", "Where an element's atoms differ, their charges by site are: Se1 −0.51 and Se2 −0.42."]}], "run_times": {"this_property": ["Our DFT code, r²SCAN+rVV10 single point with Bader charges (12 atoms, 245 k-points): 16 s on 16 vCPUs (AMD EPYC)."]}}